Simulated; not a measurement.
{"formula": "CsNa3Li12Ge4O16", "space_group": "I4/m", "property": "elastic stiffness", "method": {"name": "r²SCAN, from the stresses under strains of about 1% with the atoms relaxed, at 0 K", "program": "dft", "known_error": "In our tests of r²SCAN on semiconductors and insulators without moments, the bulk modulus was typically 6% from the measured one (167 crystals), and the shear modulus 4%, mostly too high (57)."}, "notes": ["The constants are the independent ones, in Voigt's notation, with x along a and y in the plane of a and b.", "The first three moduli are a polycrystal's, as Hill's means of Reuss's and Voigt's bounds, and they give the sound speeds and the Debye temperature. The hydrostatic bulk modulus is a single crystal's, in the limit of zero pressure. The minimum conductivity is Cahill's estimate of what vibrations alone would carry in the same solid fully disordered, at high temperature, and isn't the crystal's.", "An elastically stable crystal can still have unstable vibrations.", "The remaining notes are on the crystal's structure and ground state.", "The gap in r²SCAN is typically 20 to 30% too narrow, by our tests."], "structure": {"cell": {"a": 11.141, "c": 6.472}, "sites": [["Cs", "2a", 0, 0, 0], ["Na", "2b", 0, 0, 0.5], ["Na", "4d", 0, 0.5, 0.25], ["Li", "8h", 0.0787, 0.284, 0], ["Li", "16i", 0.1013, 0.7662, 0.2547], ["Ge", "8h", 0.2184, 0.5812, 0], ["O", "8h", 0.096, 0.6798, 0], ["O", "8h", 0.1617, 0.4321, 0], ["O", "16i", 0.0894, 0.1938, 0.2748]], "relaxed_in": "r²SCAN", "starting_structure": "a calculated one from the Materials Project"}, "values": {"bulk_modulus_GPa": 71.5, "shear_modulus_GPa": 36.9, "young_modulus_GPa": 94.5, "poisson_ratio": 0.28, "elastically_stable": true, "elastic_constants_GPa": {"C11": 106, "C12": 51.8, "C13": 50.4, "C33": 129, "C44": 39.1, "C66": 46.8, "C16": 1.8}, "density_g_per_cm3": 3.44, "hydrostatic_bulk_modulus_GPa": 71.3, "bulk_modulus_bounds_GPa": [71.3, 71.8], "shear_modulus_bounds_GPa": [36.3, 37.5], "universal_anisotropy_index": 0.18, "bulk_over_shear_modulus": 1.94, "young_moduli_along_x_y_z_GPa": [74.3, 74.3, 96.4], "linear_compressibilities_along_x_y_z_per_TPa": [5.14, 5.14, 3.75], "longitudinal_sound_speed_km_per_s": 5.93, "transverse_sound_speed_km_per_s": 3.28, "mean_sound_speed_km_per_s": 3.65, "debye_temperature_K": 486, "minimum_lattice_thermal_conductivity_W_per_m_K": 1.4}, "ground_state": {"method": "r²SCAN", "program": "dft", "energy_above_hull_meV_per_atom": 1, "magnetic_order": "none"}, "run_times": {"this_property": ["r²SCAN relaxation in a fixed cell for the elastic constants, 5 runs (36 atoms, 45 k-points): from 9 s (2 steps) to 26 s (5 steps) on 16 vCPUs (AMD EPYC), summing to 99 s."]}}